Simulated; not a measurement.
{"formula": "Ge7Si25", "space_group": "P1", "property": "large polarons", "method": {"name": "r²SCAN, by Fröhlich's model and Feynman's solution of it, from the band masses, the Born charges and the vibrations at Γ", "program": "dft", "known_error": "In our tests on six simple semiconductors and halides, the electrons' coupling lay within 20% of the value that follows from measurements in five (listed by Devreese, arXiv:cond-mat/0004497) and was half of it in CuCl (whose measured phonon we took from memory), and holes, edges of d or f bands and compounds of Pb, Bi or Po weren't tested."}, "notes": ["Masses are in electron masses, at the polar phonons' energy from each band edge, and α is the Fröhlich coupling. The model leaves out short-range forces, which can trap a carrier whatever its α.", "Here k is in the reciprocal vectors of the cell that is given."], "caution": "Some of these results are doubtful; see the notes after them.", "structure": {"cell": {"a": 6.721, "b": 6.722, "c": 15.523, "alpha": 90, "beta": 90, "gamma": 70.53}, "sites": [["Ge", "1a", 0, 0, 0], ["Ge", "1a", 0.0003, 0.5004, 0.1248], ["Ge", "1a", 0.3725, 0.873, 0.7513], ["Ge", "1a", 0.3789, 0.8723, 0.2521], ["Ge", "1a", 0.8712, 0.3775, 0.2544], ["Ge", "1a", 0.8729, 0.3722, 0.751], ["Ge", "1a", 0.9951, 0.9949, 0.2534], ["Si", "1a", -0.0001, 0.4999, 0.3804], ["Si", "1a", -0.0005, 0.4994, 0.625], ["Si", "1a", -0.0003, 0.4998, 0.8767], ["Si", "1a", 0.3733, 0.3736, 0.3782], ["Si", "1a", 0.373, 0.3732, 0.6259], ["Si", "1a", 0.3732, 0.3735, 0.8771], ["Si", "1a", 0.3729, 0.8734, 0.5022], ["Si", "1a", 0.3786, 0.8727, 0.0012], ["Si", "1a", 0.3792, 0.3729, 0.1258], ["Si", "1a", 0.4953, 0.4953, 0.2525], ["Si", "1a", 0.4949, 0.4948, 0.7514], ["Si", "1a", 0.5003, 0.0002, 0.1249], ["Si", "1a", 0.4998, -0.0002, 0.3795], ["Si", "1a", 0.4995, -0.0004, 0.625], ["Si", "1a", 0.4999, -0.0003, 0.8775], ["Si", "1a", 0.5, 0.4998, 0.0009], ["Si", "1a", 0.4995, 0.4995, 0.5021], ["Si", "1a", 0.8705, 0.8768, 0.1257], ["Si", "1a", 0.8716, 0.3773, 0.9991], ["Si", "1a", 0.8722, 0.8719, 0.3808], ["Si", "1a", 0.8722, 0.8718, 0.8747], ["Si", "1a", 0.8733, 0.3726, 0.5026], ["Si", "1a", 0.8728, 0.8726, 0.6259], ["Si", "1a", 0.9948, 0.9947, 0.7506], ["Si", "1a", 0.9995, 0.9994, 0.503]], "relaxed_in": "r²SCAN", "starting_structure": "a calculated one from the Open Quantum Materials Database"}, "values": {"electron_frohlich_coupling": null, "electron_polaron_binding_meV": null, "electron_polaron_mass_m_e": null, "hole_frohlich_coupling": 0.001, "hole_polaron_binding_meV": 0.018, "hole_polaron_mass_m_e": 0.24, "mean_longitudinal_polar_phonon_meV": 18}, "ground_state": {"method": "r²SCAN", "program": "dft", "energy_above_hull_meV_per_atom": 6, "magnetic_order": "none"}, "notes_on_the_results": {"notes": ["ε∞ is 12.30 and ε₀ is 12.3, and 1/ε∞ − 1/ε₀, as a mean over directions, is 0.0000662. The longitudinal polar modes that screen most lie between 11 and 45 meV. One mean stands for them only roughly.", "Electrons, at the zone-boundary point k = (0.5, 0.5, 0): the conductivity mass is 0.37, and α uses ⟨√m⟩² = 0.70. Summed over the polar modes, α is 0.00, and with a mean phonon of 18 meV the length √(ħ/2mω) is 17.6 Å. The polaron is bound by 0.028 meV, and its mass is 0.37. With the band's anisotropy, the coupling adds to the polaron's mass, to first order, as α = 0.00 would in a round band. By direction and band, the masses run from about 0.20 to 17 or more, so one mass stands for them only roughly. The conductivity mass and the polaron's mass are unsure, since they depend on how the band is interpolated and averaged between the calculated directions. None of these numbers for the electrons counts as a value, since in some directions their band turns back short of the energy at which its mass is fitted, so that the fitted masses jump from one direction to the next, and since in r²SCAN another valley at a point near k = (0.17, 0.17, 0), or a flat stretch of the band, lies within 0.05 eV of their edge, and the model leaves that out.", "Holes, at Γ: the conductivity mass is 0.24, and α uses ⟨√m⟩² = 0.30, over 2 bands. Summed over the polar modes, α is 0.00, and with a mean phonon of 19 meV the length √(ħ/2mω) is 26.3 Å. The polaron is bound by 0.018 meV, and its mass is 0.24. With the band's anisotropy, the coupling adds to the polaron's mass, to first order, as α = 0.00 would in a round band. By direction and band, the masses run from about 0.091 to 5.1 or more, so one mass stands for them only roughly. At 0.20 Å⁻¹ from this edge the band is still within 0.03 eV of it, so these carriers' values are rough.", "Each band within 0.12 eV of an edge is calculated out to 0.4 Å⁻¹ from it, and interpolated smoothly between the calculated directions. The conductivity mass is from the carriers' mean squared speed in those bands, by Boltzmann's weights. Their kT is set to two fifths of the phonons' energy, so that a parabolic band's current would be carried at that energy.", "For the coupling and the range of masses, a band is taken as a parabola in each direction, which understates α and the polaron's mass where it flattens further out. Where it doesn't reach the phonons' energy, the parabola is fitted where it comes nearest to that, and is rough. In the coupling, a split-off band counts by its Boltzmann factor at 300 K, or is left out if it's over 0.04 eV away and flat in some direction. A polaron's mass is the conductivity mass times the factor that Feynman's whole solution gives for the ellipsoid that best fits its band.", "With so narrow a calculated gap, ε∞ and a light band's mass can be far off, and the polarons' values with them.", "The remaining notes are on the crystal's structure and ground state.", "At its size, the gap in r²SCAN is typically 20 to 40% too narrow, by our tests, and can be under half the real one."]}, "run_times": {"this_property": ["r²SCAN DFPT Γ-point phonons, permittivity and Born charges with their ground state (32 atoms, 32 k-points, 147-point k-mesh for the density and further k-points of its own for the field's response): 22 min on 16 vCPUs (AMD EPYC).", "r²SCAN single point with band energies, 4 runs (32 atoms, 32 k-points): from 17 s (bands at 17 k-points) to 2.1 min (bands at 189 k-points) on 16 vCPUs, summing to 4.0 min.", "r²SCAN single point with band energies (32 atoms, 32 k-points, bands at 190 k-points): 2.6 min on 16 vCPUs (Intel Xeon).", "Together these used 7.6 vCPU-hours."]}}